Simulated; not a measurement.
{"formula": "Sc2AlF9", "space_group": "P-3m1", "property": "Bader charges", "method": {"name": "r²SCAN, with Bader's analysis of the density", "program": "our DFT code", "known_error": "In our tests on over 100 crystals, our DFT code's and VASP's mean charges of an element differed by 0.01 e in the median, and by about 0.3 e at most, in perchlorates, where our DFT code's match a calculation with all the electrons."}, "notes": ["Sites are numbered by element in the order of the structure's list, and are given only where an element's atoms differ by 0.05 e or more.", "A Bader charge is not an oxidation state: in a salt it's usually smaller, and in an alloy it also counts how the atoms share the space.", "Our own script averages the atoms' charges, and gives any maximum of the density on a bond between two like atoms of a non-metal or metalloid to those atoms.", "The remaining notes are on the crystal's structure and ground state.", "The gap of a halide in r²SCAN is typically 25 to 35% too narrow, by our tests."], "values": {"mean_charges_e": {"Sc": 2.3, "Al": 2.65, "F": -0.81}, "charges_of_unlike_sites_e": {"F1": -0.76, "F2": -0.83}, "mean_basin_volumes_Å3": {"Sc": 8.1, "Al": 3.0, "F": 15.8}}, "structure": {"cell": {"a": 5.486, "c": 6.748}, "sites": [["Sc", "2d", "1/3", "2/3", 0.3188], ["Al", "1a", 0, 0, 0], ["F", "3f", 0.5, 0, 0.5], ["F", "6i", 0.1561, 0.8439, 0.1531]], "relaxed_in": "r²SCAN", "starting_structure": "a calculated one, made by putting other elements into a structure from the Materials Project or the Crystallography Open Database and relaxing it with the learned potential PET-OMat"}, "ground_state": {"method": "r²SCAN", "program": "our DFT code", "energy_above_hull_meV_per_atom": 6, "magnetic_order": "none"}, "notes_on_the_results": {"notes": ["The basins leave out 8% of the cell, where the density is under 0.001 electrons per bohr³."]}, "run_times": {"this_property": ["Our DFT code, r²SCAN single point with Bader charges (12 atoms, 288 k-points): 10 s on 4 vCPUs (AMD EPYC)."]}}